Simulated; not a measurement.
{"formula": "ZrFe4In", "space_group": "F-43m", "property": "magnetic ground state among collinear orders", "method": {"name": "r²SCAN", "program": "dft", "known_error": "On metals of V to Ni other than oxides and halides in our tests, it told rightly whether a magnet has a net moment or is an antiferromagnet in 82 of 96, made strong magnets' net moments 14% too large on average, and gave moments to 13 of 22 that have no magnetic order. Its competing phases and elements may have used any of our builds. Put on one zero, their energies agreed within 0.13 meV per atom in nine of ten, but about one magnetic run in fifty ended in another state."}, "notes": ["The moments are spins alone, and a site's is that within a sphere whose radius is about 0.4 of its atom's shortest bond.", "Moments that are too large can reverse the polarisation's sign, as they do in iron.", "r²SCAN puts the magnetic metals Cr, Fe and Co too low in energy beside many of their compounds, so one that has been made can seem unstable, most of all where that element is among its competing phases.", "In our tests r²SCAN made most magnetic metals' net moments too large, a few by over half. A weak moment can be several times too large, and even a large one may not be real."], "caution": "Some of these results are doubtful; see the notes after them.", "structure": {"cell": {"a": 7.077}, "sites": [["Zr", "4a", 0, 0, 0], ["Fe", "16e", 0.6264, 0.6264, 0.6264], ["In", "4c", 0.25, 0.25, 0.25]], "relaxed_in": "r²SCAN", "starting_structure": "a calculated one from the Alexandria database"}, "values": {"magnetic_order": "ferrimagnetic", "kind_of_order_is_decided_in_this_method": true, "net_moment_μB_per_formula_unit": 8.76, "magnetisation_T": 1.15, "site_moments_μB": {"Zr": -0.69, "Fe": 2.61, "In": -0.09}, "spin_polarisation_at_fermi_level_percent": -61, "list_of_orders": [{"order": "parallel spins on Fe with Zr opposed", "energy_meV_per_magnetic_atom": 0}, {"order": "spins opposed in none of the Fe–Fe pairs at 2.47 Å and half at 2.53 Å", "energy_meV_per_magnetic_atom": 72}, {"order": "spins opposed in none of the Fe–Fe pairs at 2.47 Å and 2/3 at 2.53 Å", "energy_meV_per_magnetic_atom": 111}, {"order": "spins opposed in half of the Fe–Fe pairs at 2.47 Å and none at 2.53 Å", "energy_meV_per_magnetic_atom": 126}]}, "ground_state": {"method": "r²SCAN", "program": "dft", "energy_above_hull_meV_per_atom": 43}, "notes_on_the_results": {"notes": ["By their coarse meshes of k-points, the list's energies can be several meV off.", "The polarisation is averaged over about 0.1 eV, and is negative since it favours the minority spin.", "This is the lowest state found from nine collinear starts. The list's distances and energies, per Fe, are from rougher runs with fewer k-points, on the structure relaxed from parallel spins. With the two compared states relaxed and with the full k-points, the best other state whose large spins aren't parallel lies 62 meV per Fe higher. The list leaves out further states, from +215 up."]}}